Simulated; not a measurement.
{"formula": "GaPoBr", "space_group": "P2_1/c", "property": "doping limits", "method": {"name": "r²SCAN+rVV10 supercells of the charged native defects, at one k-point, corrected for their size, and set against HSE06's band edges", "program": "VASP 6.6.1, with our DFT code for the band edges and the permittivity, and pydefect 0.10.1 for the correction", "known_error": "Where two crystals' limits differed by 0.75 eV or more, the one with the lower value had reached the higher measured carrier density in 26 of 26 p-type pairs, mostly against three oxides, and 36 of 47 n-type ones, and in wide gaps the limits can be too hopeful by 0.7 eV or more."}, "notes": ["The limits are from vacancies of Ga, Po and Br; interstitial Ga, Po and Br; the antisites Br on Po, Br on Ga, Po on Ga, Ga on Br, Ga on Po and Po on Br. Net charges are in brackets, with any spin. With its electrons paired, each is taken at its usual charges, or, if it has none, at growing charges of both signs, up to one that is too great for it, and beyond 4 only as far as its ions' full charges lead. Unpaired electrons are tried where one of those states has a level for them. A listed state needn't be the defect's stable one anywhere in the gap, and at a high charge may include carriers that the host traps beside it. The supercell has 48 atoms, and its images lie 11.0 Å apart. There, at one mean-value k-point, away from Γ, VASP relaxed 59 defect structures with PBEsol, and then, with r²SCAN+rVV10, each defect's best at each charge that it held. A relaxation stops, often at its first step in the second functional, once it is predicted to gain under 4 meV more in the first or 8 meV in the second, and that gain is counted. One that runs out of steps may have up to 50 meV left. The size correction (after Kumagai and Oba) uses a static permittivity of 6.0 to 12.3 by axis.", "A limit is the Fermi level at which the first of these native defects costs nothing, and says nothing of whether a dopant dissolves or is shallow. The growth may be as rich in Br as the element is at 0 K, and isn't limited by the hot gas.", "The remaining notes are on the crystal's structure and ground state.", "Nearly all the compounds of Po from which the hull is built are copies of like elements' compounds, so a missing competing phase is likelier than usual.", "Without spin–orbit coupling, the gap in r²SCAN+rVV10 of a compound of Pb, Bi or Po can be far wider than the real one, as it is in PbTe and Bi₂Te₃.", "With spin–orbit coupling a gap in r²SCAN+rVV10 is usually too narrow, so it needn't be nearer the real one than the gap without."], "caution": "The crystal's structure or ground state is in some doubt; see the notes after the results.", "structure": {"cell": {"a": 7.424, "b": 7.317, "c": 8.154, "beta": 117.71}, "sites": [["Ga", "4e", 0.0341, 0.1999, 0.3983], ["Po", "4e", 0.2063, 0.6379, 0.9322], ["Br", "4e", 0.3195, 0.1153, 0.0833]], "relaxed_in": "r²SCAN+rVV10", "starting_structure": "a guess, made by putting other elements into another crystal's structure, with its cell estimated from like compounds, by learned potentials and a fit to DFT's volumes"}, "values": {"host_band_gap_eV": 2.19, "p_type_limit_above_valence_band_eV": null, "n_type_limit_below_conduction_band_eV": -0.02, "growth_for_these_limits": "the best for each doping"}, "ground_state": {"method": "r²SCAN+rVV10", "program": "our DFT code", "energy_above_hull_meV_per_atom": 20, "magnetic_order": "none"}, "notes_on_the_results": {"notes": ["Aligned by the mean electrostatic potential, HSE06's valence-band top lies 0.22 eV below r²SCAN+rVV10's, and its conduction-band bottom 0.18 eV above r²SCAN+rVV10's, whose gap is 1.79 eV with the supercell's settings. These values leave out spin–orbit coupling, which narrows the ground state's gap by 0.56 eV. The chemical potentials are bounded by the crystal's competing phases, calculated in our DFT code with r²SCAN+rVV10 at 0 K. Any lower form of its own formula is ignored.", "p-type limit: not settled, since the whole cell rearranged around one form of interstitial Ga (3+), Br on Ga (4+), one form of Ga on Br (2+), one form of Ga on Po (3+) and Ga on Po (5+), which might pin first. The structures that did settle put it at −0.02 eV or more, counted from the valence-band top into the gap. Only with the Fermi level at that value would Br on Po (+) cost nothing. This is with chemical potentials, counted from the elements at 0 K, of −0.59 eV for Ga, 0.00 eV for Po and −1.10 eV for Br, in equilibrium with elemental Po and solid Ga₃Po₃Br (structure by analogy). The limit depends on how stable solid Ga₃Po₃Br really is, for which only a predicted structure was used.", "In that growth, with the Fermi level at the valence-band top, the formation energies, in the order in which the donors would pin it, are 0.02 eV for Br on Po (+), 0.22 eV for the Br vacancy (+), 0.65 eV for interstitial Ga (3+), 0.52 eV for the Po vacancy (2+), 0.64 eV for Po on Ga (2+, spin 1/2), 0.72 eV for Ga on Br (2+), 0.74 eV for interstitial Ga (2+, spin 1/2), 1.12 eV for Po on Ga (3+), 0.48 eV for Po on Ga (+), 0.50 eV for interstitial Ga (+), 1.55 eV for Ga on Po (3+), 1.21 eV for Ga on Po (2+, spin 1/2), 2.07 eV for Br on Ga (2+), 1.19 eV for Ga on Br (+, spin 1/2), 1.22 eV for Ga on Po (+), 1.27 eV for interstitial Br (+) and 2.62 eV for Br on Ga (+, spin 1/2). Where a defect costs more at a greater charge, by these energies it never takes that charge with the Fermi level in the gap. For a lower form of interstitial Br (+) and Br on Ga (3+) there is only a rough estimate from PBEsol, by which each would pin the Fermi level later. Br on Po (+) has 3 Ga at 2.61 to 2.73 Å, where Po had 3 Ga at 2.72 to 2.76 Å, and lies 0.6 Å off the site.", "n-type limit: −0.02 eV, counted from the conduction-band bottom into the gap, and so inside the band. Only with the Fermi level there would the Ga vacancy (3−) cost nothing. By HSE06's edges that is too near the edge to tell whether n-type doping is hindered. This is in the growth that favours n-type doping most, with chemical potentials, counted from the elements at 0 K, of −0.34 eV for Ga, −0.25 eV for Po and −1.10 eV for Br, in equilibrium with solid GaBr₃ from the Materials Project and solid Ga₃Po₃Br (structure by analogy). The limit depends on how stable solid Ga₃Po₃Br really is, for which only a predicted structure was used.", "In that growth, with the Fermi level at the conduction-band bottom, the formation energies, in the order in which the acceptors would pin it, are 0.07 eV for the Ga vacancy (3−), 0.12 eV for Po on Br (−), 0.41 eV for the Ga vacancy (2−, spin 1/2), 0.35 eV for the Br vacancy (−), 1.26 eV for Ga on Po (3−), 0.86 eV for the Po vacancy (2−), 0.94 eV for Ga on Po (2−, spin 1/2), 0.48 eV for interstitial Br (−), 1.02 eV for Br on Ga (2−), 1.48 eV for interstitial Po (2−), 0.76 eV for Ga on Po (−), 1.50 eV for the Po vacancy (−, spin 1/2), 1.86 eV for interstitial Po (−, spin 1/2) and 1.93 eV for Br on Ga (−, spin 1/2). Where a defect costs more at a greater charge, by these energies it never takes that charge with the Fermi level in the gap. Around the Ga vacancy (3−), its nearest Br (at first 2.37 Å away) moves about 0.55 Å outwards, and its 3 nearest Po (at first 2.72 to 2.76 Å away) move by up to 0.1 Å outwards and 0.4 Å inwards.", "Ga on Br (4+) and Ga on Br (3+) are left out, since each doesn't hold that charge here, and takes electrons from the valence band or from distant atoms. Br on Ga (4−), Ga on Br (2−) and Ga on Br (−) are left out, since each doesn't hold that charge here, and gives electrons to the conduction band or to distant atoms. Whether a defect holds a charge was tested only in PBEsol or r²SCAN, so a state that is left out might be held with the Fermi level between r²SCAN's band edge and HSE06's. The n-type limit lies beyond r²SCAN's own band edge, so such a state could pin the Fermi level sooner. A hole or an electron in a wide orbital that is made of a band's own states is taken to move with that band's edge from r²SCAN to HSE06. The formation energies above include that change, which is 0.22 eV for Po on Ga (2+, spin 1/2).", "The remaining notes are on the crystal's structure and ground state.", "The crystal lies 20 meV per atom above another structure of this formula, one built by analogy with a form of GaTeCl, in space group Pnnm."]}, "run_times": {"this_property": ["Our DFT code, r²SCAN single point (12 atoms, 30 k-points): 18 s on 4 vCPUs (Intel Xeon).", "Our DFT code, r²SCAN single point (12 atoms, 5×5×5 k-mesh): 14 s on 16 vCPUs (Intel Xeon).", "Our DFT code, r²SCAN single point with band energies (12 atoms, 30 k-points, bands at 85 k-points): 25 s on 16 vCPUs (Intel Xeon).", "Our DFT code, r²SCAN single point with band energies, 3 runs (12 atoms): from 23 s (30 k-points, bands at 10 k-points) to 44 s (48 k-points, bands at 4 k-points) on 4 vCPUs (Intel Xeon), summing to 1.7 min.", "Our DFT code, HSE06 single point with band energies (12 atoms, 30 k-points, bands at 2 k-points): 3.3 min on 16 vCPUs (Intel Xeon).", "Our DFT code, r²SCAN DFPT Γ-point phonons, permittivity and Born charges with their ground state (12 atoms, 36 k-points, 360-point k-mesh for the field's response in a reduced basis): 26 min on 16 vCPUs (Intel Xeon).", "pydefect, finite-size charge corrections, 90 runs: 1 to 4 s each on 4 vCPUs, summing to 3.7 min.", "Its runs, timed or not, include those on the perfect crystal, and any on an element, but not those behind its hull of competing phases."]}}